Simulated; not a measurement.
{"property": "migration barrier of a dopant or an impurity", "host": "Y2O3", "host_structure": "bixbyite", "guest": "Zn", "defect": "interstitial Zn", "charge": 0, "unpaired_electrons": 0, "choice_of_charge": "A rough first look in r²SCAN tried the charges +2 and 0. This one was taken as the lowest of those over part of the gap. It needn't be the stable one at a given Fermi level.", "definition": "The highest point of the lowest path that was found on which the guest can travel without end in at least one direction, counted from the defect's lowest form (a form is a relaxed local minimum), at a fixed charge and spin. As for diffusion in equilibrium, the path needn't pass through that form, though a guest that starts there has to get out of it first. The guest may take a host atom's site while that atom stays beside it (within 3.3 Å for the lowest form, unless the path has a lower one, and about 4.7 Å on the way, or 0.3 Å more in the larger cell). It leaves out the energy to form the defect, and any trapping at others.", "method": "Plane-wave PAW DFT in our DFT code, on the host's r²SCAN lattice, with the supercell fixed and all atoms free. Forms were relaxed from many starts and joined by climbing-image elastic bands, in r²SCAN at 420 eV, in 80 sites with one mean-value k-point. The search then went on from its low forms and hops in 320 sites with the Γ point. In all it took 127 relaxations and 69 bands in r²SCAN. r²SCAN's barrier is from single points on the deciding structures, at 520 eV with one mean-value k-point. HSE06's adds to each of those the change from r²SCAN to HSE06 in the 80-site cell, where both relaxed the forms and the bands. HSE06 had no search of its own. The barrier has no spin polarisation. Single points at 420 eV, with the searches' k-points, then tested the lowest form and the highest saddle against r²SCAN's triplet and, if that lay under 2.5 eV above, against a start with opposite spins. Warnings about magnetism can come from those. There is no zero-point, thermal, spin–orbit or added dispersion term.", "known_errors": "Against measured barriers of interstitials, r²SCAN missed 13 in covalent semiconductors, mostly silicon, by 0.11 eV on average (at worst 0.75 too low); 5 of H, Li and He in TiO₂, SnO₂ and In₂O₃ by 0.42 eV on average (at worst 1.15 too low); and 10 loosely measured ones, most in nitrides, by 0.43 eV on average (at worst 1.15 too low). HSE06 did about as well. None was of a halogen or in HfO₂, ZrO₂ or Al₂O₃, and a measured barrier can include trapping or be along a harder direction. The search can miss a lower form or path. A second one, with other random starts and twice the effort, moved 3 of 97 barriers by over 0.1 eV. VASP, on the same structures, came within 0.02 eV of 18 r²SCAN barriers of closed-shell defects in hosts with a gap, on average, and 0.11 at worst.", "doubts": ["Some of these results are doubtful; see the notes after them."], "migration_barrier_eV": {"r2SCAN": 0.26, "HSE06": 0.3}, "r2SCAN_barrier_is_for_travel": "in all three dimensions", "directions": {"about": "These are r²SCAN's as relaxed, and those by extent count from form A. Directions and planes are in the conventional cell, and stand for their equivalents, which together may span more dimensions than one path does. All but the lowest had a lighter search, and so are upper bounds.", "r2SCAN_barriers_by_extent_of_travel_eV": {"in all three dimensions": 0.26}}, "path": {"about": "Structures and energies here are r²SCAN's as relaxed, before the final single points, and energies count from form A. A letter stands for all of a form's copies by symmetry, and a hop may be taken either way. Up to five of the lowest forms are listed, with those on the path. Other atoms than those named may lie well off their sites.", "forms": {"A": {"r2SCAN_energy_eV": 0.0, "is": "Zn between the sites. Nearest to the guest are 2 O at 1.94 to 1.98 Å."}, "B": {"r2SCAN_energy_eV": 0.04, "is": "Zn between the sites. Nearest to the guest are 2 O at 2.05 to 2.07 Å, 1 O at 2.40 Å and 1 Y at 2.54 Å."}, "C": {"r2SCAN_energy_eV": 0.07, "is": "Zn between the sites, with a displaced O atom 2.0 Å from it. Nearest to the guest are 2 O at 2.03 to 2.05 Å."}, "D": {"r2SCAN_energy_eV": 0.08, "is": "Zn between the sites. Nearest to the guest are 3 O at 2.16 Å and 4 Y at 2.59 to 2.66 Å."}, "E": {"r2SCAN_energy_eV": 0.16, "is": "Zn between the sites, with a displaced O atom 2.1 Å from it. Nearest to the guest are 2 O at 2.01 to 2.06 Å."}}, "hops": [{"hop": 1, "between": ["A", "A"], "largest_moves": "O by 0.8 Å, O by 0.8 Å and Zn by 0.8 Å", "r2SCAN_energies_along_it_eV": [0.0, 0.06, 0.26, 0.08, 0.0], "is_the_highest": true}, {"hop": 2, "between": ["B", "A"], "largest_moves": "Zn by 2.0 Å", "r2SCAN_energies_along_it_eV": [0.04, 0.12, 0.13, 0.04, 0.06, 0.0]}, {"hop": 3, "between": ["A", "B"], "largest_moves": "Zn by 0.9 Å", "r2SCAN_energies_along_it_eV": [0.0, 0.05, 0.06, 0.05, 0.04]}], "a_sequence_of_hops_that_repeats": [1, 2, 3], "at_the_highest_saddle": "Nearest to the guest are 2 O at 1.94 Å."}, "r2SCAN_as_relaxed_by_sites_in_the_supercell_eV": {"80": 0.24, "320": 0.26, "80, for the larger cell's form and saddle": 0.24}, "structures": {"about": "The cells are the host's r²SCAN ones. The atoms are those within 4.5 Å of the guest, in Å from it, as r²SCAN relaxed them. The saddle needn't lie beside the lowest form.", "space_group": "Ia-3 (206)", "conventional_cell_ang": [[10.609, 0.0, 0.0], [0.0, 10.609, 0.0], [0.0, 0.0, 10.609]], "supercell_ang": [[-10.609, 10.609, 10.609], [10.609, -10.609, 10.609], [10.609, 10.609, -10.609]], "lowest_form": ["Zn 0.00 0.00 0.00", "O 0.23 -1.01 -1.64", "O -1.58 -0.89 0.79", "Y -0.43 -2.64 -0.21", "Y 2.52 0.94 -0.33", "Y -0.25 0.83 2.58", "O 1.46 2.09 1.20", "O -1.79 1.73 -1.44", "O 1.10 2.16 -1.77", "Y -0.32 0.73 -2.92", "Y -0.25 3.03 -0.13", "O -1.68 2.18 1.46", "Y -3.04 0.72 0.16", "O 1.02 -3.18 1.46", "O 3.55 -0.31 1.16", "O 1.05 -0.74 3.55", "Y 1.92 -1.96 -2.81", "O 3.48 -0.72 -1.71", "Y 2.62 -1.92 2.46", "Y -2.66 -1.97 2.46", "O 1.15 -3.68 -1.46", "O -1.80 -3.27 -1.84", "O -1.81 -0.32 3.80", "O -1.88 -3.70 1.13", "O -1.74 -0.78 -3.92", "O 1.18 -0.34 -4.23", "O -4.17 -0.33 -1.44"], "highest_saddle": ["Zn 0.00 0.00 0.00", "O 1.14 -1.07 -1.14", "O -1.14 1.07 -1.14", "O 1.37 1.71 1.64", "O -1.37 -1.71 1.64", "Y 0.00 0.00 2.78", "Y 2.73 0.02 0.57", "Y -2.73 -0.02 0.57", "Y -0.33 2.72 0.54", "Y 0.33 -2.72 0.54", "Y 0.00 0.00 -2.81", "O 1.67 -1.40 2.01", "O -1.67 1.40 2.01", "O 1.64 1.40 -3.42", "O -1.64 -1.40 -3.42", "O 3.68 1.38 -0.99", "O -3.68 -1.38 -0.99", "O 1.26 3.82 -0.57", "O -1.26 -3.82 -0.57", "Y 2.66 -2.31 -2.22", "Y -2.66 2.31 -2.22", "O 4.01 -1.49 -0.56", "O -4.01 1.49 -0.56", "O -1.62 3.92 -1.00", "O 1.62 -3.92 -1.00", "O 1.30 -1.51 -3.93", "O -1.30 1.51 -3.93"]}, "notes_on_the_results": {"doubts": ["In r²SCAN a form with the displaced host atom further from the guest, or the host further rearranged, lies up to 0.4 eV below the lowest compact form. It isn't the zero here, so the barrier may be too low by that much, or the defect may break up before it travels."]}, "warnings_in_any_run_including_those_set_aside": {"cutoff_below_recommended": "The cutoff of 420 eV is below the recommended 500 eV.", "changed_orbitals": "An atom's p, d or f electrons moved to other orbitals or atoms between two SCF runs.", "neb_end_point": "The first end point is at least 0.008 eV higher than another geometry on the same side of the energy maximum, so the barrier from this end point is underestimated.", "lost_moment": "An atom or the cell lost its initial magnetic moment."}, "run_times": ["a first look at one charge, with several r²SCAN relaxations side by side, in our DFT code (81 atoms): 161 s on 16 vCPUs (AMD EPYC).", "a stretch of the search, which is many r²SCAN relaxations and elastic bands, in our DFT code, 3 runs (81 to 321 atoms): 2,061 to 6,743 s each on 16 vCPUs (AMD EPYC).", "r²SCAN single point, in our DFT code, 2 runs (81 atoms): 18 to 20 s each on 16 vCPUs (AMD EPYC).", "r²SCAN single point, at the higher cutoff and on the finer mesh, in our DFT code, 6 runs (321 atoms): 157 to 226 s each on 16 vCPUs (AMD EPYC).", "relaxations in r²SCAN and then in HSE06, in our DFT code, 3 runs (81 atoms): 74 to 94 s each on 16 vCPUs (AMD EPYC).", "elastic bands in r²SCAN and then in HSE06, with their ends' relaxations, in our DFT code, 3 runs (81 atoms): 342 to 441 s each on 16 vCPUs (AMD EPYC).", "HSE06 single point, in our DFT code (81 atoms): 66 s on 16 vCPUs (AMD EPYC).", "r²SCAN single points that test a closed shell against spin-polarised states, in our DFT code (321 atoms): 594 s on 16 vCPUs (AMD EPYC).", "r²SCAN and HSE06 single points that test a closed shell against spin-polarised states, in our DFT code, 2 runs (81 atoms): 351 to 399 s each on 16 vCPUs (AMD EPYC)."]}